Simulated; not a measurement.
{"formula": "Au8Zn3In2", "space_group": "Cmmm", "property": "relaxed structure and formation energy", "method": {"name": "r²SCAN", "program": "dft", "known_error": "On alloys and other crystals with few anions or none in our tests, it missed measured formation enthalpies by 0.05 eV per atom and volumes by 1.5% on average. Its competing phases and elements may have used any of our builds. Put on one zero, their energies agreed within 0.13 meV per atom in nine of ten, but about one magnetic run in fifty ended in another state."}, "notes": ["A learned potential took the relaxation's first steps, and DFT finished it. No distortion of lower symmetry was looked for, except any that an order of spins or orbitals brings, so the crystal may be unstable against one.", "The values with spin–orbit coupling rest on a further run, with no atom moved. All the others leave it out.", "The hull is built from a list of measured and predicted phases of these elements, in the same method. Most of those were relaxed by a learned potential and then loosely by DFT, which in a few left the potential's cell as it was.", "In our tests the cohesive energies of 22 transition metals missed by 0.4 eV per atom on average, and a compound carries its elements' errors in proportion.", "The states at the Fermi level are averaged over about 0.1 eV.", "A label such as Au1 counts that element's sites, in the structure's order.", "The formation energy is relative to fcc Au, hcp Zn and tetragonal In.", "Our list of phases has no other structure of this formula, so none was compared."], "values": {"formation_energy_eV_per_atom": -0.149, "energy_above_hull_meV_per_atom": 60, "cohesive_energy_eV_per_atom": 2.96, "band_gap_eV": 0.0, "states_at_fermi_level_per_eV_per_atom": 0.34, "unenhanced_sommerfeld_coefficient_mJ_per_K2_per_mol_of_atoms": 0.81, "density_g_per_cm3": 13.33, "volume_Å3_per_atom": 19.18, "magnetic_order": "none", "formation_energy_with_spin_orbit_eV_per_atom": -0.156, "band_gap_with_spin_orbit_eV": 0.0, "states_at_fermi_level_with_spin_orbit_per_eV_per_atom": 0.36, "dimensions_of_bonding": 3, "is_polar": false, "nearest_neighbours_Å": {"Au–Zn": 2.64, "Au–In": 2.85}, "neighbours": {"Au1": "2 Zn at 2.64 Å, 4 Au at 2.81 Å and 2 In at 2.86 Å", "Au2": "4 Zn (2 at 2.75 and 2 at 2.79 Å), 2 In at 2.85 Å and 4 Au at 2.88 Å", "Au3": "3 Zn (1 at 2.68 and 2 at 2.69 Å), 4 Au (2 at 2.81 and 2 at 2.88 Å) and 2 In at 2.88 and 2.91 Å", "Zn1": "8 Au (4 at 2.68 and 4 at 2.75 Å) and 4 Zn at 2.92 Å [cuboctahedron]", "Zn2": "8 Au (2 at 2.64, 4 at 2.69 and 2 at 2.79 Å) and 2 Zn at 2.92 Å", "In": "8 Au at 2.85 to 2.91 Å"}, "shortest_distances_of_other_pairs_Å": {"Zn–In": 3.84, "In–In": 3.96}, "lowest_mixture_of_other_formulas": [{"formula": "Au5Zn3", "space_group": "Ibam", "share_of_atoms": 0.462, "formation_energy_eV_per_atom": -0.192, "structure_is_from": "the Materials Project"}, {"formula": "AuIn", "space_group": "Cmcm", "share_of_atoms": 0.308, "formation_energy_eV_per_atom": -0.28, "structure_is_from": "our own calculations"}, {"formula": "Au3Zn", "space_group": "Cmce", "share_of_atoms": 0.231, "formation_energy_eV_per_atom": -0.149, "structure_is_from": "the Materials Project"}], "energy_above_that_mixture_meV_per_atom": 60}, "structure": {"cell": {"a": 7.913, "b": 15.456, "c": 4.077}, "sites": [["Au", "4i", 0, 0.1214, 0], ["Au", "4i", 0, 0.3806, 0], ["Au", "8q", 0.2434, 0.1133, 0.5], ["Zn", "2c", 0.5, 0, 0.5], ["Zn", "4g", 0.2351, 0, 0], ["In", "4j", 0, 0.2516, 0.5]], "relaxed_in": "r²SCAN", "before_relaxation": {"source": "a calculated one from the Alexandria database", "space_group": "Cmmm", "cell": {"a": 7.801, "b": 15.975, "c": 4.148}, "sites": [["Au", "4i", 0, 0.1258, 0], ["Au", "4i", 0, 0.3799, 0], ["Au", "8q", 0.2424, 0.1118, 0.5], ["Zn", "2c", 0.5, 0, 0.5], ["Zn", "4g", 0.2292, 0, 0], ["In", "4j", 0, 0.2531, 0.5]]}}, "notes_on_the_results": {"notes": ["No lower state came from starting with parallel spins."]}, "run_times": {"relaxation_and_ground_state": ["The learned potential PET-MAD, first guess at the structure, which DFT may not use (13 atoms): 22 s on 4 vCPUs (AMD EPYC).", "r²SCAN single point, 4 runs (13 atoms): from 16 s (32 k-points, spin-polarised) to 33 s (144 k-points, spin-polarised, light settings) on 4 vCPUs, summing to 96 s.", "r²SCAN single point (13 atoms, 360 k-points): 19 s on 16 vCPUs (Intel Xeon).", "r²SCAN relaxation, 2 runs (13 atoms, 10 steps): 24 s (168 k-points) and 69 s (360 k-points) on 16 vCPUs (Intel Xeon).", "r²SCAN single point with band energies (13 atoms, 192 k-points, bands at 160 k-points): 27 s on 16 vCPUs (Intel Xeon).", "r²SCAN single point with density of states (13 atoms, 72 k-points, 576-point k-mesh for the density of states): 10 s on 16 vCPUs (AMD EPYC).", "r²SCAN+SOC single point with density of states (13 atoms, 72 k-points, 576-point k-mesh for the density of states): 33 s on 16 vCPUs (AMD EPYC).", "Together these used 56 vCPU-minutes."]}}